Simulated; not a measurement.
{"formula": "Ag9In4", "space_group": "P-43m", "property": "Bader charges", "method": {"name": "r²SCAN, with Bader's analysis of the density", "program": "our DFT code", "known_error": "In our tests on over 100 crystals, our DFT code's and VASP's mean charges of an element differed by 0.01 e in the median, and by about 0.3 e at most, in perchlorates, where our DFT code's match a calculation with all the electrons."}, "notes": ["Sites are numbered by element in the order of the structure's list, and are given only where an element's atoms differ by 0.05 e or more.", "A Bader charge is not an oxidation state: in a salt it's usually smaller, and in an alloy it also counts how the atoms share the space.", "Our own script averages the atoms' charges, and gives any maximum of the density on a bond between two like atoms of a non-metal or metalloid to those atoms.", "Electrons between the atoms, as in an electride, count as an atom's unless the density has a maximum there."], "structure": {"cell": {"a": 9.927}, "sites": [["Ag", "4e", 0.1049, 0.1049, 0.1049], ["Ag", "4e", 0.3292, 0.3292, 0.3292], ["Ag", "4e", 0.8256, 0.8256, 0.8256], ["Ag", "6f", 0.3563, 0, 0], ["Ag", "6g", 0.1431, 0.5, 0.5], ["Ag", "12i", 0.1831, 0.1831, 0.5302], ["In", "4e", 0.6213, 0.6213, 0.6213], ["In", "12i", 0.31, 0.31, 0.0344]], "relaxed_in": "r²SCAN", "starting_structure": "a measured one from the Crystallography Open Database"}, "values": {"mean_charges_e": {"Ag": -0.18, "In": 0.4}, "charges_of_unlike_sites_e": {"Ag1": -0.13, "Ag2": -0.23, "Ag3": -0.15, "Ag4": -0.09, "Ag5": -0.21, "Ag6": -0.21, "In1": 0.36, "In2": 0.41}, "mean_basin_volumes_Å3": {"Ag": 18.6, "In": 19.3}}, "ground_state": {"method": "r²SCAN", "program": "our DFT code", "energy_above_hull_meV_per_atom": 0, "magnetic_order": "none"}, "run_times": {"this_property": ["Our DFT code, r²SCAN single point with Bader charges (52 atoms, 5×5×5 k-mesh): 3.0 min on 16 vCPUs (Intel Xeon)."]}}